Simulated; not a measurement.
{"material": "amorphous Ge₁₀Se₉₀", "family": "selector and phase-change alloys", "design": {"base": "Se", "second": "Ge", "second_percent": 10, "third": null, "third_percent": 0, "fourth": null, "fourth_percent": 0}, "nominal_atomic_percent": {"Ge": 10.0, "Se": 90.0}, "method": "One cell of this glass, which learned potentials quenched from the melt and DFT then relaxed. One cell's values scatter about the glass's. The melts were cooled under a load, which was chosen to bring six trial glasses near their measured densities. So fast a quench leaves more disorder than a real glass has, and the composition may really crystallise or unmix. VASP then calculated the cells in r²SCAN+rVV10 at one k-point, without spin. A cell counts as relaxed if no force is over 0.15 eV/Å. A learned potential proposes how the ions follow a strain or a field, and directions in which it slides are pinned. That can leave one cell's modulus a fifth too high. The moduli are Voigt's averages, an upper bound. Neighbours are counted within 0.4 Å of the sum of their covalent radii but not across four-membered rings, and their means are over the atoms. The mean bond length averages each kind of bond's median. The formation energy is from the elements' crystals and molecules, whose runs had their own cutoff and k-meshes, with no correction. The electrons' responses are plain r²SCAN's. The spectrum is of independent electrons on a finer mesh, with the empty bands raised by HSE06's shift. Tauc's line is fitted where α is 100,000 to 400,000 per cm. The index is at 1550 nm, from that spectrum alone. The index leaves out the defects' absorption, below the Tauc gap or under 0.25 eV in r²SCAN. A nearly gapless cell's index can be a fifth from the others'.", "check_against_measurements": {"summary": "Against measurements on chalcogenide films and glasses, this method's mean error, and its root-mean-square error in a change, were: density 3% low and 4% (32 cases, and 1 with no value); Young's modulus 14% low and 20% (32 cases); index 7% high and 11% (18 cases); dielectric constant κ 4% high and 24% (8 cases, and 2 with no value); Tauc gap 22% low and 29% (27 cases). Over amorphous materials of all sorts, they were 1% high and 2% for 50 bond lengths, and 1% high and 13% for 53 coordination numbers. Between like materials the Tauc gap did no better than predicting no change. There were too few cases to judge dielectric constant κ. No formation energy or thermal conductivity was compared.", "properties": {"density": {"bar": "met", "least_change_taken_as_resolved": "10%"}, "Young's modulus": {"bar": "missed, with an error in a change of 20%, against a bar of 13% and 44% for predicting no change", "least_change_taken_as_resolved": "22%"}, "refractive index": {"bar": "missed, with an error in a change of 11%, against a bar of 3.5% and 22% for predicting no change", "least_change_taken_as_resolved": "13%"}, "mean bond length": {"bar": "missed, with an error in a change of 2.7% among films, against a bar of 2% and 22% for predicting no change", "least_change_taken_as_resolved": "4%"}, "mean coordination number": {"bar": "missed, with an error in a change of 13% (15% among films), against a bar of 10% and 69% for predicting no change", "least_change_taken_as_resolved": "17%"}}, "failed": {"Tauc gap, between like materials": "an error in a change of 29%, against a bar of 9% and 24% for predicting no change"}}, "atoms_in_the_cell": {"Ge": 10, "Se": 90}, "density_g_per_cm3": 4.233, "youngs_modulus_gpa": 11.911, "mean_coordination": 2.2, "mean_bond_length_angstrom": 2.365, "formation_energy_ev_per_atom": -0.008, "bulk_modulus_gpa": 10.444, "shear_modulus_gpa": 4.547, "failures": [], "structure_from_the_learned_potential": {"cubic_cell_side_angstrom": 14.495, "positions_angstrom": {"Ge": [[4.674, 1.929, 3.602], [13.649, 9.087, 1.802], [3.649, 5.096, 4.743], [13.662, 3.713, 12.268], [8.813, 11.37, 10.391], [13.139, 0.605, 13.987], [11.053, 1.869, 1.418], [3.374, 0.673, 9.054], [10.72, 7.391, 8.111], [9.199, 2.193, 4.374]], "Se": [[3.237, 12.977, 3.576], [14.135, 1.149, 6.298], [10.588, 9.473, 5.228], [8.203, 11.955, 1.148], [7.448, 1.656, 5.881], [0.616, 10.094, 3.416], [10.911, 9.703, 7.534], [6.077, 0.271, 4.596], [12.13, 6.6, 13.506], [8.562, 10.582, 4.938], [7.512, 10.679, 12.236], [11.16, 13.172, 4.472], [12.098, 7.242, 10.022], [4.038, 7.238, 11.381], [12.862, 2.682, 5.061], [13.357, 1.366, 1.749], [11.639, 3.581, 10.985], [1.876, 2.479, 8.834], [14.184, 8.963, 5.244], [7.781, 10.186, 8.556], [8.378, 7.273, 13.546], [6.888, 10.155, 1.831], [0.575, 11.996, 10.543], [1.749, 3.874, 3.953], [2.534, 8.451, 7.834], [14.439, 13.657, 5.037], [5.815, 7.679, 4.077], [2.586, 1.825, 4.738], [14.106, 9.939, 9.797], [4.093, 9.013, 12.957], [12.847, 12.213, 5.89], [2.965, 2.009, 0.257], [9.981, 5.719, 12.882], [4.773, 1.061, 1.42], [13.217, 4.701, 14.4], [7.783, 5.765, 6.597], [3.49, 10.793, 4.589], [9.443, 0.601, 2.615], [2.506, 12.395, 1.448], [11.673, 10.397, 1.475], [4.453, 11.654, 0.363], [3.471, 4.282, 0.364], [10.658, 8.564, 11.377], [11.095, 10.824, 10.812], [7.113, 3.633, 14.265], [0.07, 6.799, 4.398], [0.214, 1.591, 12.505], [6.586, 7.86, 6.229], [5.133, 11.238, 6.162], [8.774, 4.2, 3.179], [8.719, 13.737, 10.215], [5.247, 4.699, 13.358], [2.54, 3.724, 10.789], [8.622, 6.329, 8.673], [11.717, 6.055, 6.45], [2.626, 13.634, 7.379], [10.859, 1.192, 13.648], [12.345, 0.169, 10.194], [0.207, 8.924, 14.173], [8.507, 8.531, 2.481], [5.615, 1.107, 8.415], [6.035, 3.12, 9.568], [6.12, 7.303, 10.348], [3.951, 5.06, 7.086], [14.19, 13.613, 9.154], [13.33, 5.252, 7.987], [7.299, 1.766, 12.854], [13.641, 12.798, 13.901], [5.397, 13.44, 13.631], [5.553, 4.136, 3.704], [3.723, 8.018, 0.545], [0.719, 5.108, 11.05], [1.625, 8.735, 9.97], [5.807, 9.615, 9.624], [7.661, 6.74, 1.194], [12.644, 12.505, 1.586], [4.917, 12.887, 11.435], [10.848, 4.166, 2.078], [1.596, 7.103, 0.146], [9.214, 12.762, 5.629], [3.79, 11.696, 8.072], [9.296, 11.19, 13.744], [12.679, 3.182, 8.928], [7.96, 2.744, 10.819], [12.985, 6.935, 2.639], [10.494, 14.155, 8.772], [10.777, 2.408, 6.109], [3.42, 7.334, 4.046], [3.021, 14.305, 11.225], [1.938, 6.185, 7.457]]}}, "structure_relaxed_by_dft": {"cubic_cell_side_angstrom": 14.539, "positions_angstrom": {"Ge": [[4.714, 1.986, 3.736], [13.727, 9.04, 1.694], [3.679, 5.18, 4.849], [13.73, 3.713, 12.265], [8.807, 11.264, 10.475], [13.098, 0.58, 13.92], [11.005, 1.908, 1.328], [3.429, 0.781, 9.09], [10.811, 7.341, 8.092], [9.241, 2.285, 4.303]], "Se": [[3.281, 13.023, 3.594], [14.208, 1.14, 6.378], [10.572, 9.568, 5.253], [7.986, 12.212, 1.155], [7.555, 1.889, 5.927], [0.575, 10.212, 3.243], [11.121, 9.645, 7.538], [6.184, 0.397, 4.761], [12.21, 6.563, 13.607], [8.56, 10.704, 5.073], [7.401, 10.67, 12.296], [11.131, 13.129, 4.135], [12.18, 7.222, 10.036], [4.106, 7.142, 11.441], [12.974, 2.63, 5.074], [13.252, 1.174, 1.694], [11.711, 3.62, 10.953], [1.953, 2.603, 8.814], [14.23, 9.156, 5.156], [7.845, 10.025, 8.64], [8.462, 7.191, 13.515], [6.8, 10.357, 1.932], [0.621, 12.155, 10.638], [1.763, 3.944, 4.124], [2.408, 8.581, 7.871], [14.503, 13.719, 5.051], [5.818, 7.745, 4.03], [2.612, 1.88, 4.863], [14.256, 10.005, 10.124], [4.149, 8.933, 13.009], [12.795, 12.288, 5.639], [3.043, 1.997, 0.386], [10.05, 5.545, 13.159], [4.844, 1.024, 1.583], [13.351, 4.675, 14.431], [7.744, 5.884, 6.634], [3.449, 10.839, 4.623], [9.239, 0.787, 2.436], [2.391, 12.57, 1.498], [11.703, 10.187, 1.1], [4.187, 11.673, 0.273], [3.563, 4.261, 0.539], [10.701, 8.497, 11.4], [11.093, 10.8, 11.027], [7.169, 3.564, 14.438], [0.13, 6.961, 4.49], [0.231, 1.589, 12.552], [6.605, 8.0, 6.183], [5.088, 11.32, 6.197], [9.029, 4.405, 3.275], [8.713, 13.621, 10.166], [5.326, 4.716, 13.571], [2.58, 3.781, 10.814], [8.645, 6.43, 8.693], [11.666, 5.869, 6.439], [2.686, 13.79, 7.405], [10.836, 1.263, 13.569], [12.334, 0.11, 10.101], [0.303, 8.787, 14.139], [8.492, 8.731, 2.394], [5.691, 1.178, 8.493], [6.183, 3.126, 9.718], [6.231, 7.07, 10.495], [4.037, 5.263, 7.195], [14.199, 13.618, 9.104], [13.376, 5.185, 7.913], [7.214, 1.67, 13.058], [13.552, 12.797, 13.717], [5.322, 13.4, 13.678], [5.577, 4.198, 3.795], [3.794, 7.947, 0.573], [0.722, 5.134, 11.065], [1.781, 8.886, 10.126], [5.897, 9.356, 9.694], [7.588, 6.961, 1.149], [12.448, 12.386, 1.3], [4.84, 12.968, 11.448], [11.069, 4.181, 2.123], [1.681, 6.978, 0.156], [9.269, 12.952, 5.481], [3.743, 11.801, 8.094], [9.119, 11.507, 13.788], [12.735, 3.129, 8.914], [8.023, 2.561, 11.036], [13.128, 6.929, 2.68], [10.519, 13.923, 8.722], [10.852, 2.042, 5.988], [3.428, 7.399, 4.08], [3.045, 14.521, 11.275], [1.949, 6.286, 7.537]]}}, "run_times": ["melt and quench on a learned NEP in LAMMPS, and an anneal on PET-MAD-S 1.6, 6 runs (100 atoms): 751 to 1,161 s each on 4 vCPUs (AMD EPYC, Intel Xeon).", "r²SCAN+rVV10 relaxation in VASP, 6 runs (100 atoms): 483 to 1,649 s each on 16 vCPUs (AMD EPYC).", "r²SCAN response to a field in VASP, 3 runs (100 atoms): 2,395 to 3,074 s each on 16 vCPUs (AMD EPYC).", "r²SCAN+rVV10 force constants in VASP, 3 runs (100 atoms): 571 to 719 s each on 16 vCPUs (AMD EPYC, Intel Xeon).", "r²SCAN+rVV10 elastic constants in VASP, 6 runs (100 atoms): 859 to 1,559 s each on 16 vCPUs (AMD EPYC, Intel Xeon).", "HSE06 levels in VASP, 4 runs (100 atoms): 207 to 353 s each on 16 vCPUs (AMD EPYC, Intel Xeon).", "r²SCAN optical spectrum in VASP, 4 runs (100 atoms): 537 to 723 s each on 16 vCPUs (AMD EPYC).", "r²SCAN response to a field in VASP, with no result: 138 s on 16 vCPUs (AMD EPYC)."]}